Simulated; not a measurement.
{"formula": "Ba2P2O7", "space_group": "Amm2", "property": "effective masses", "method": {"name": "r²SCAN without spin–orbit coupling or phonons, as the bare bands' conductivity masses, averaged over each edge's carriers at 300 K", "program": "The DFT code and BoltzTraP2 26.3.1", "known_error": "In our tests against HSE06 with spin–orbit coupling, r²SCAN's mean masses were 8% off for the electrons of 12 semiconductors and 13% off for the holes of nine, which were mostly too light."}, "notes": ["A carrier's mass is the harmonic mean over directions.", "The distance to the next band is the least at one k-point, among the states within 0.1 eV of the edge.", "Values are capped at 50 mₑ. A heavier mass is only rough, and the interpolation's noise can make it far too light.", "The remaining notes are on the crystal's structure and ground state.", "The gap in r²SCAN is typically 20 to 30% too narrow, by our tests."], "caution": "The crystal's structure or ground state is in some doubt; see the notes after the results.", "values": {"electron_mass_mₑ": 0.68, "electron_masses_by_direction_mₑ": {"along a": 0.65, "along b": 0.65, "along c": 0.77}, "electron_density_of_states_mass_mₑ": 0.66, "effective_density_of_conduction_states_at_300_K_per_cm3": 1.4e+19, "conduction_bottom_at": "Γ", "distance_to_the_next_conduction_band_eV": 0.7, "hole_mass_mₑ": 2.6, "hole_masses_by_direction_mₑ": {"along b": 1.7, "along c": 1.8, "along a": "over 50"}, "hole_density_of_states_mass_mₑ": 3.7, "effective_density_of_valence_states_at_300_K_per_cm3": 1.8e+20, "valence_top_at": "Γ", "distance_to_the_next_valence_band_eV": 0.06}, "structure": {"cell": {"a": 7.193, "b": 15.966, "c": 9.45}, "sites": [["Ba", "2a", 0, 0, 0], ["Ba", "2b", 0.5, 0, 0.317], ["Ba", "4d", 0, 0.1902, 0.4196], ["Ba", "4e", 0.5, 0.1459, 0.7466], ["P", "4c", 0.2163, 0, 0.5977], ["P", "8f", 0.2794, 0.1695, 0.1198], ["O", "2a", 0, 0, 0.5588], ["O", "4c", 0.2445, 0, 0.757], ["O", "4e", 0.5, 0.1747, 0.1598], ["O", "8f", 0.2033, 0.2509, 0.1785], ["O", "8f", 0.211, 0.0926, 0.1983], ["O", "8f", 0.2563, 0.1622, 0.961], ["O", "8f", 0.2895, 0.0792, 0.5273]], "relaxed_in": "r²SCAN", "starting_structure": "a calculated one from the Alexandria database"}, "ground_state": {"method": "r²SCAN", "program": "dft", "energy_above_hull_meV_per_atom": 38, "magnetic_order": "none"}, "notes_on_the_results": {"notes": ["Holes, whose edge lies at Γ: 1.69 mₑ along b, 1.78 along c and 91 along a, with a harmonic mean of 2.58. Their density-of-states mass, with all bands and valleys, is 3.71 mₑ. At the edge's own wavevector, the next band lies 0.10 eV lower. Among the states within 0.1 eV of the edge, that vertical distance falls to about 0.06 eV.", "The remaining notes are on the crystal's structure and ground state.", "The crystal's relaxation moved far from the starting structure.", "The crystal lies 38 meV per atom above another structure of this formula, a measured one (COD 2228584) in space group Pnma."]}, "run_times": {"this_property": ["r²SCAN single point with band energies, 5 runs (33 atoms, 24 k-points): from 18 s (bands at 24 k-points) to 96 s (bands at 320 k-points) on 16 vCPUs (AMD EPYC), summing to 5.4 min.", "BoltzTraP2, band interpolation and Boltzmann transport (33 atoms, 10 bands, 320 irreducible k-points): 7 s on 4 vCPUs (Intel Xeon).", "Together these used 87 vCPU-minutes."]}}